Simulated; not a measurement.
{"formula": "LaNiPdSi2", "space_group": "I-4m2", "property": "orbital make-up of the electronic states", "method": {"name": "r²SCAN, with Löwdin's projections of the states", "program": "our DFT code", "known_error": "In our tests on 61 crystals, our DFT code and VASP agreed within 0.05 eV on a centre and 1 point on a share nine times in ten, but another choice of orbitals often changes a share by 10 to 60% of itself, and typically moves a centre by 0.1 eV, or by 0.3 for an early metal's d and 0.7 for a metal's p."}, "notes": ["Our DFT code projects the states on free atoms' orbitals, made orthogonal by Löwdin's method, and our own script averages over energy, so counts and shares are approximate.", "A shell's centre is the mean energy of the middle 80% of its filled states, over all its element's atoms, and its marks are the means around their 10% and 90% points. Its count includes its share of the bonds, so a formally empty shell has one too.", "Energies are from the Fermi level, and states are counted down to −12 eV, or −17 for La 5d and Si 3p. A shell may have gaps between its marks, so its centre is a mean and needn't be a level. Weight in a distant band can pull a mark far out, and the centre too.", "Densities of states are of both spins, and are converged to about 5%, except beside narrow peaks and in dips. Those at the Fermi level are averaged over about 0.1 eV, so beside a steep edge they take in its tail.", "The rest of the states lies in shells that aren't named, such as most elements' outer s, or in no orbital, as between the atoms. Most metals' empty p shells aren't projected on, so their neighbours' counts and shares take in part of that weight.", "The d shell of La is wide enough to take in part of the neighbours' states, so its weight in the filled states and at the Fermi level can be too high.", "The f shell of La is empty in the free atom, so its count is mixed in from other states, and its weight in the filled states and at the Fermi level depends much on the projection."], "values": {"filled_shells": {"La 5d": {"electrons_per_atom": 2.3, "centre_eV": -2.67, "lower_mark_eV": -7.9, "upper_mark_eV": -0.3}, "La 4f": {"electrons_per_atom": 0.2, "centre_eV": -2.21, "lower_mark_eV": -5.7, "upper_mark_eV": -0.3}, "Ni 3d": {"electrons_per_atom": 8.9, "centre_eV": -1.83, "lower_mark_eV": -3.0, "upper_mark_eV": -0.5}, "Pd 4d": {"electrons_per_atom": 9.2, "centre_eV": -3.97, "lower_mark_eV": -5.5, "upper_mark_eV": -1.9}, "Si 3p": {"electrons_per_atom": 3.0, "centre_eV": -3.24, "lower_mark_eV": -6.6, "upper_mark_eV": -0.6}}, "states_at_the_fermi_level_per_eV_per_atom": 0.61, "mean_states_per_eV_per_atom_in_ranges_from_the_fermi_level": {"−1.5 to 0 eV": 0.75, "−0.3 to 0 eV": 0.85, "0 to 0.3 eV": 0.48, "0 to 1.5 eV": 0.35}, "shares_at_the_fermi_level_percent": {"Ni 3d": 30, "Si 3p": 25, "La 5d": 23, "Pd 4d": 11, "La 4f": 2, "the rest": 9}, "states_at_the_fermi_level_per_eV_per_atom_of_its_element": {"La 5d": 0.7, "La 4f": 0.07, "Ni 3d": 0.9, "Pd 4d": 0.34, "Si 3p": 0.38}}, "structure": {"cell": {"a": 4.206, "c": 9.8}, "sites": [["La", "2a", 0, 0, 0], ["Ni", "2c", 0, 0.5, 0.25], ["Pd", "2d", 0, 0.5, 0.75], ["Si", "4e", 0, 0, 0.3731]], "relaxed_in": "r²SCAN", "starting_structure": "a calculated one from the Alexandria database"}, "ground_state": {"method": "r²SCAN", "program": "our DFT code", "energy_above_hull_meV_per_atom": 32, "magnetic_order": "none"}, "notes_on_the_results": {"notes": ["Within 1.5 eV of the Fermi level the density of states, per eV and atom and averaged over about 0.1 eV, is highest (1.13) at −0.30 eV. It stays above half of that from −0.72 to +0.03 eV. Within 1.5 eV of the Fermi level it is lowest (0.19) at +1.40 eV."]}, "run_times": {"this_property": ["Our DFT code, r²SCAN single point with density of states (5 atoms, 9×9×9 k-mesh, 17×17×17 k-mesh for the density of states): 52 s on 4 vCPUs (AMD EPYC)."]}}